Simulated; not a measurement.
{"formula": "LiWSbO6", "space_group": "Pbcn", "property": "band gap under pressure", "method": {"name": "r²SCAN, from cells of slightly less and more volume with the shape and atoms relaxed, at 0 K", "program": "dft", "known_error": "In our tests of r²SCAN on nine mostly stiff crystals without moments, the gap's dE/d ln V was on average 1.0 eV from the measured one and its dE/dP 7 meV per GPa, though a soft crystal's error per GPa can be many times that."}, "notes": ["The slopes leave out spin–orbit coupling, which can change them.", "The remaining notes are on the crystal's structure and ground state.", "In a wide-gap oxide of Ti, V, Nb, Ta, Mo or W, the gap in r²SCAN is typically 0 to 15% below the measured edge of absorption, by our tests."], "structure": {"cell": {"a": 4.683, "b": 17.485, "c": 4.992}, "sites": [["Li", "4c", 0, 0.0492, 0.25], ["W", "4c", 0, 0.3987, 0.25], ["Sb", "4c", 0, 0.7184, 0.25], ["O", "8d", 0.2047, 0.3646, 0.5584], ["O", "8d", 0.2431, 0.2933, 0.0777], ["O", "8d", 0.2475, 0.0415, 0.6047]], "relaxed_in": "r²SCAN", "starting_structure": "a calculated one from the Materials Project"}, "values": {"gap_slope_with_pressure_meV_per_GPa": 35.6, "gap_slope_with_log_volume_eV": -3.18, "least_direct_gap_slope_with_log_volume_eV": -3.18, "hydrostatic_bulk_modulus_GPa": 89.2}, "ground_state": {"method": "r²SCAN", "program": "dft", "energy_above_hull_meV_per_atom": 0, "band_gap_eV": 3.27, "band_gap_with_spin_orbit_eV": 3.27, "magnetic_order": "none"}, "notes_on_the_results": {"notes": ["With 2% less and more volume (steps of 0.02 in ln V), and the shape and atoms relaxed, the pressure changes by +1.90 and −1.67 GPa, which is a bulk modulus of 89.2 GPa. Each 1% of volume changes a by 0.38%, b by 0.46% and c by 0.17%.", "The r²SCAN gap changes by +63 meV when squeezed and by −64 meV when stretched, so dE/d ln V is −3.18 eV and dE/dP is 35.6 meV per GPa.", "The gap stays direct, so the least direct gap has nearly the same slope."]}, "run_times": {"this_property": ["r²SCAN relaxation in a fixed cell, 6 runs (36 atoms, 112 k-points): from 26 s to 66 s (both of those: 6 steps) on 16 vCPUs, summing to 4.0 min.", "r²SCAN single point with band energies, 3 runs (36 atoms, 24 k-points, bands at 42 k-points): 10 to 14 s each on 16 vCPUs, summing to 37 s.", "Together these used 73 vCPU-minutes."]}}